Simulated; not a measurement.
{"formula": "C10H14CuIS2", "space_group": "C2/m", "property": "Seebeck coefficient against doping and temperature", "of": {"carriers": "holes"}, "method": {"name": "Boltzmann equation at a constant relaxation time, on r²SCAN's bands with spin–orbit coupling and without rVV10", "program": "The DFT code and BoltzTraP2 26.3.1", "known_error": "In our only tests with gaps over 1 eV in r²SCAN, on three oxides and TiCoSb, whose gaps reach 2.2 eV, it fell short of all 14 measured coefficients, typically by a third. Our checks add no k-points between the lines that a note describes, so a value can occasionally be off by several times what they show, above all where many bands cross near an edge, as in a supercell."}, "notes": ["Each mass is that of one parabolic band with as many holes and the same conductivity or Seebeck coefficient.", "The values without an axis are for grains of all orientations side by side. In so low a symmetry the axes are the conductivity's principal ones, which are found anew at each doping and temperature.", "While one sign of carrier conducts, the coefficient depends on how the relaxation time changes with energy, and not on its length. The second set of values has scattering in proportion to the density of states, which in doped crystals missed measurements by more, nearly always falling short, and sometimes had the wrong sign.", "The highest power factor is sought among the dopings of 10¹⁷ to 10²¹ per cm³ that give the coefficient the carriers' own sign, and leave the Fermi level within 0.5 eV of the gap.", "Doping only moves the Fermi level in the static crystal's bands, which is crude at 10²¹ per cm³. Phonon drag and polarons are left out, and whether the crystal can be so doped or so heated isn't calculated.", "The remaining notes are on the crystal's structure and ground state.", "r²SCAN binds monovalent Cu in halides too weakly against divalent Cu and the metal, by 0.3 to 0.5 eV for each Cu atom in our tests against measurement. So it makes the real CuCl, CuBr and CuI unstable, and halides with less Cu too stable.", "r²SCAN+rVV10 puts Cu's and Ag's filled d levels too high, so such a compound's gap is typically 0.6 to 1.1 eV too narrow, and can close."], "caution": "Some of these results are doubtful; see the notes after them.", "structure": {"cell": {"a": 8.584, "b": 21.054, "c": 7.306, "beta": 107.28}, "sites": [["Cu", "4g", 0, 0.0632, 0], ["C", "8j", 0.1523, 0.2532, 0.811], ["C", "8j", 0.1682, 0.3687, 0.3705], ["C", "8j", 0.1731, 0.1955, 0.9089], ["C", "8j", 0.2289, 0.3077, 0.9015], ["C", "8j", 0.2392, 0.0877, 0.724], ["H", "8j", 0.0742, 0.3963, 0.4075], ["H", "8j", 0.0767, 0.255, 0.663], ["H", "8j", 0.1085, 0.3307, 0.2734], ["H", "8j", 0.182, 0.4346, 0.1463], ["H", "8j", 0.1773, 0.0502, 0.6256], ["H", "8j", 0.213, 0.3528, 0.826], ["H", "8j", 0.2489, 0.3477, 0.501], ["S", "8j", 0.0717, 0.1271, 0.7863], ["I", "4i", 0.2539, 0, 0.2163]], "relaxed_in": "r²SCAN+rVV10", "starting_structure": "a measured one from the Crystallography Open Database"}, "values": {"net_doping_per_cm3": [1e+18, 1e+19, 1e+20, 1e+21], "seebeck_coefficient_microvolt_per_K": {"300 K": [711, 512, 312, 91], "600 K": [731, 533, 333, 125], "900 K": [757, 558, 360, 160]}, "seebeck_coefficient_with_scattering_by_density_of_states_microvolt_per_K": {"300 K": [740, 541, 342, 127], "600 K": [761, 562, 363, 157], "900 K": [783, 584, 386, 184]}, "seebeck_coefficient_by_axis_microvolt_per_K": {"best conducting": {"300 K": [710, 511, 311, 95], "600 K": [735, 537, 338, 137], "900 K": [776, 578, 380, 193]}, "second": {"300 K": [716, 517, 317, 88], "600 K": [710, 511, 310, 87], "900 K": [715, 517, 317, 99]}, "third": {"300 K": [703, 505, 304, 88], "600 K": [766, 567, 369, 166], "900 K": [782, 583, 383, 167]}}, "conductivity_over_relaxation_time_1e18_per_ohm_m_s": {"300 K": [0.0012, 0.012, 0.12, 0.95], "600 K": [0.00076, 0.0076, 0.074, 0.61], "900 K": [0.00059, 0.0059, 0.058, 0.5]}, "conductivity_over_relaxation_time_by_axis_1e18_per_ohm_m_s": {"best conducting": {"300 K": [0.0015, 0.015, 0.15, 1.2], "600 K": [0.00095, 0.0095, 0.094, 0.79], "900 K": [0.00078, 0.0078, 0.077, 0.72]}, "second": {"300 K": [0.0015, 0.015, 0.14, 1.2], "600 K": [0.00088, 0.0088, 0.086, 0.66], "900 K": [0.00059, 0.0059, 0.058, 0.44]}, "third": {"300 K": [0.00062, 0.0062, 0.061, 0.46], "600 K": [0.00043, 0.0043, 0.043, 0.37], "900 K": [0.0004, 0.0039, 0.039, 0.34]}}, "fermi_level_below_the_valence_band_top_eV": {"300 K": [-0.18, -0.12, -0.06, 0.01], "600 K": [-0.39, -0.27, -0.15, -0.01], "900 K": [-0.6, -0.43, -0.24, -0.04]}, "conductivity_mass_in_electron_masses": {"300 K": [24, 24, 24, 30], "600 K": [37, 37, 38, 46], "900 K": [48, 48, 49, 56]}, "seebeck_mass_in_electron_masses": {"300 K": [5.4, 5.4, 5.2, 3.2], "600 K": [3.2, 3.1, 3.1, 2.4], "900 K": [2.6, 2.6, 2.5, 2.2]}, "highest_power_factor_over_relaxation_time_1e10_W_per_m_K2_s": {"300 K": 1.5, "600 K": 1.2, "900 K": 1.3}, "doping_at_that_power_factor_per_cm3": {"300 K": 3e+20, "600 K": 4e+20, "900 K": 7e+20}, "seebeck_coefficient_at_that_power_factor_microvolt_per_K": {"300 K": 204, "600 K": 203, "900 K": 196}, "gap_of_these_bands_eV": 2.13}, "ground_state": {"method": "r²SCAN+rVV10", "program": "dft", "energy_above_hull_meV_per_atom": 94, "magnetic_order": "none"}, "notes_on_the_results": {"notes": ["The holes are so heavy that they may hop rather than move in bands, which the calculation assumes.", "The bands have a gap of 2.13 eV, against a gap of 2.17 eV without spin–orbit coupling.", "Within 0.3 eV of their top, the valence bands have maxima at the zone-boundary point k = (0.5, 0.5, −0.5) (one valley) and at Γ (one valley, 0.15 eV lower). Here k is in the reciprocal axes of the conventional cell. Valleys with a barrier of under 15 meV between them count as one. Where two bands cross, the interpolation can make the crossing look like a valley.", "The sums count the calculated bands' states within 1.2 eV of the band edges, with BoltzTraP2's limit on the Fermi function's argument (fd._FD_XMAX) set to 60. For the second set, our script finds the mean squared velocity at each energy in bins of 0.005 meV, on up to eight randomly shifted k-meshes.", "BoltzTraP2 interpolated the bands from 91 k-points that symmetry leaves distinct, and misses further points near the edges by about 1 meV. The crystal's lattice planes lie up to 10.5 Å apart, so each k-point near a band edge was put on a line of 12 across the zone, at right angles to those planes. As a check, the sums were repeated with lines of half as many, and with a Fourier series that is smoother from one line to the next, each time with other random shifts. That changes the given tables of Seebeck coefficients and conductivities by 1% or less, with a coefficient's size taken as at least 86 μV/K and at most 500.", "The remaining notes are on the crystal's structure and ground state.", "Its volume ends 8% smaller than in the measured structure from which it began. The calculation leaves out thermal and zero-point expansion."]}, "run_times": {"this_property": ["r²SCAN single point, 2 runs (56 atoms): 9 s (20 k-points) and 18 s (75 k-points) on 16 vCPUs (AMD EPYC).", "r²SCAN single point with band energies, 2 runs (56 atoms, 20 k-points): 14 s (bands at 27 k-points) and 22 s (bands at 59 k-points) on 16 vCPUs (AMD EPYC).", "r²SCAN+SOC single point with band energies, 2 runs (56 atoms, 20 k-points): 57 s (bands at 26 k-points) and 98 s (bands at 40 k-points) on 16 vCPUs (Intel Xeon).", "r²SCAN+SOC single point with band energies (56 atoms, 20 k-points, bands at 71 k-points): 3.0 min on 16 vCPUs (Intel Xeon).", "BoltzTraP2, band interpolation and Boltzmann transport, 3 runs (56 atoms, 13 bands): from 10 s (52 irreducible k-points) to 11 s (91 irreducible k-points) on 4 vCPUs (AMD EPYC), summing to 31 s.", "BoltzTraP2, band interpolation and search for valleys (56 atoms, 13 bands, 26 irreducible k-points): 2 s on 4 vCPUs (Intel Xeon).", "Together these used 1.8 vCPU-hours."]}}